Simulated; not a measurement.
{"formula": "La2PdGa2", "space_group": "C2/m", "property": "relaxed structure and formation energy", "method": {"name": "r²SCAN", "program": "dft", "known_error": "On alloys and other crystals with few anions or none in our tests, it missed measured formation enthalpies by 0.05 eV per atom and volumes by 1.5% on average. Its competing phases and elements may have used any of our builds. Put on one zero, their energies agreed within 0.13 meV per atom in nine of ten, but about one magnetic run in fifty ended in another state."}, "notes": ["A learned potential took the relaxation's first steps, and DFT finished it. No distortion of lower symmetry was looked for, except any that an order of spins or orbitals brings, so the crystal may be unstable against one.", "The hull is built from a list of measured and predicted phases of these elements, in the same method. Most of those were relaxed by a learned potential and then loosely by DFT, which in a few left the potential's cell as it was.", "In our tests the cohesive energies of 22 transition metals missed by 0.4 eV per atom on average, and a compound carries its elements' errors in proportion.", "The states at the Fermi level are averaged over about 0.1 eV.", "A label such as La1 counts that element's sites, in the structure's order.", "The formation energy is relative to double hcp La, fcc Pd (ferromagnetic in r²SCAN, unlike the real metal; the moments lower that metal by about 10 meV per Pd atom) and α-Ga.", "Our list of phases has no other structure of this formula, so none was compared."], "structure": {"cell": {"a": 11.967, "b": 4.665, "c": 9.05, "beta": 111.31}, "sites": [["La", "4i", 0.1155, 0, 0.3991], ["La", "4i", 0.1452, 0, -0.002], ["Pd", "4i", 0.2199, 0, 0.7255], ["Ga", "4i", 0.4002, 0, 0.3288], ["Ga", "4i", 0.4545, 0, 0.8461]], "relaxed_in": "r²SCAN", "before_relaxation": {"source": "a calculated one from the Alexandria database", "space_group": "C2/m", "cell": {"a": 12.07, "b": 4.654, "c": 9.132, "beta": 111.68}, "sites": [["La", "4i", 0.1141, 0, 0.3994], ["La", "4i", 0.1455, 0, 0.0007], ["Pd", "4i", 0.2213, 0, 0.7278], ["Ga", "4i", 0.3989, 0, 0.3302], ["Ga", "4i", 0.4554, 0, 0.8452]]}}, "values": {"formation_energy_eV_per_atom": -0.81, "energy_above_hull_meV_per_atom": 19, "cohesive_energy_eV_per_atom": 4.34, "band_gap_eV": 0.0, "states_at_fermi_level_per_eV_per_atom": 0.34, "unenhanced_sommerfeld_coefficient_mJ_per_K2_per_mol_of_atoms": 0.81, "density_g_per_cm3": 7.39, "volume_Å3_per_atom": 23.53, "magnetic_order": "none", "dimensions_of_bonding": 3, "is_polar": false, "nearest_neighbours_Å": {"Ga–Ga": 2.6, "Pd–Ga": 2.62, "La–Pd": 2.76}, "neighbours": {"La1": "4 Pd (1 at 2.76, 2 at 3.49 and 1 at 3.75 Å), 7 Ga at 3.12 to 3.69 Å and 5 La at 3.77 to 3.86 Å", "La2": "3 Pd (1 at 2.91 and 2 at 3.37 Å), 7 Ga at 3.17 to 3.65 Å and 5 La at 3.42 to 3.81 Å", "Pd": "3 Ga (1 at 2.62 and 2 at 2.69 Å) and 6 La (2 at 2.76 to 2.91 and 4 at 3.37 to 3.49 Å)", "Ga1": "2 Pd at 2.69 Å, 2 Ga at 2.74 and 3.15 Å and 5 La (2 at 3.36, 1 at 3.41 and 2 at 3.45 Å)", "Ga2": "2 Ga at 2.60 and 2.74 Å, 1 Pd at 2.62 Å and 6 La (2 at 3.12, 2 at 3.17 and 2 at 3.20 Å)"}, "lowest_mixture_of_other_formulas": [{"formula": "LaGa2", "space_group": "P6/mmm", "share_of_atoms": 0.6, "formation_energy_eV_per_atom": -0.819, "structure_is_from": "the Materials Project"}, {"formula": "LaPd", "space_group": "Cmcm", "share_of_atoms": 0.4, "formation_energy_eV_per_atom": -0.844, "structure_is_from": "the Materials Project"}], "energy_above_that_mixture_meV_per_atom": 19}, "notes_on_the_results": {"notes": ["The relaxed crystal is itself among the listed phases, one from Alexandria.", "No lower state came from starting with parallel spins."]}, "run_times": {"relaxation_and_ground_state": ["The learned potential PET-MAD, first guess at the structure, which DFT may not use (10 atoms): 12 s on 4 vCPUs (Intel Xeon).", "r²SCAN single point, 2 runs (10 atoms): 14 s (144 k-points, light settings) and 17 s (50 k-points, spin-polarised) on 4 vCPUs (AMD EPYC).", "r²SCAN single point, 3 runs (10 atoms): from 10 s (144 k-points, spin-polarised, light settings) to 17 s (480 k-points) on 16 vCPUs (AMD EPYC), summing to 40 s.", "r²SCAN relaxation (10 atoms, 192 k-points, 8 steps): 28 s on 16 vCPUs (AMD EPYC).", "r²SCAN single point with band energies (10 atoms, 240 k-points, bands at 282 k-points): 27 s on 16 vCPUs (AMD EPYC).", "Together these used 28 vCPU-minutes."]}}